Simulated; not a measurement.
{"step": "Ta(NH2)F2* → Ta(NH2)F* + F*", "face": "ε-TaN(10-11)", "about": "Part of a network of reactions for the thermal atomic layer deposition of TaN on itself. The slab was cut from the crystal at rev-vdW-DF2's lattice (a = 5.210, c = 2.913 Å), and is 9.2 Å thick, with its lowest 58% of atoms held and N outermost. In rev-vdW-DF2 it had the lowest surface energy of 12 endings with the film's own formula, of 4 low-index faces that aren't polar, each in its smallest cell. In rev-vdW-DF2's tests of this slab with Cl, CO and an adatom, a finer k-mesh than the energies' moved an energy of adsorption by up to 0.02 eV (0.7%), a wider cell (where the site was the same) by 0.006 eV (0.3%), and more held layers by 0.03 eV (1.1%), where the percentages are of those energies' mean size. Vibrations are taken on a rigid slab, so by the reduced mass the stretch of a bond to one of its N, other than H's, can be a quarter or more too low. The film is taken to be this form of the crystal, though it may grow in another, or be amorphous.", "method": "Plane-wave PAW DFT in our DFT code. rev-vdW-DF2 made the structures and vibrations, from starts that learned potentials proposed, and r²SCAN+rVV10, optB88-vdW and RPBE are single points on those structures. optB88-vdW is close kin to rev-vdW-DF2, so their agreement shows little, and RPBE has no dispersion, so it binds large fragments too weakly. A star marks what is adsorbed. Each fragment is alone in its cell on a clean face, where a film that grows is crowded and rough. Energies are electronic, with no zero-point energy unless they say so. The slab is Ta48N48, with its lowest 56 atoms held, in a cell of 1.12 nm² by 25 Å, with a dipole correction. Its k-mesh is 2×2 shifted for structures and 3×3 shifted for energies, which are extrapolated from a Gaussian smearing of 0.2 eV. Each energy had a search for lower electronic states. rev-vdW-DF2's also tested for a magnet, and the other methods have spin only where it found one. Wavenumbers are with the slab held still, so by the reduced mass the stretch of a bond to one of its atoms is too low, by up to about half where that atom is much the lighter. Reactants and products are each at their lowest found, and apart, from runs that aren't among those timed here. Atoms count as bonded within 1.22 times the sum of their covalent radii plus 0.1 Å, and hollows of different stacking aren't told apart.", "search": "The learned potential PET-MAD began 18 scans and 40 guesses with the bonds half made, and refined the lowest, which it also tried at 24 other places. Another learned potential climbed from 32 copies of the lowest tops. DFT tried 2 of the lowest paths, and a lower one may exist. Moves between sites and conformers are taken to be faster than the step. One calculator jumped between all these structures, which is the likely cause of any warning on its trajectory's energy.", "known_errors": ["Against 15 barriers of small molecules on Ru, Rh, Ir and NiAl, derived from measurements (three are those of functionals that match molecular beams, one of them RPBE), the mean absolute error was 0.41 eV (46% of the mean size) in rev-vdW-DF2, 0.50 (55%) in r²SCAN+rVV10, 0.35 (39%) in optB88-vdW and 0.16 (18%) in RPBE. On average rev-vdW-DF2 put the 7 from the gas 0.56 eV (77%) too low, the 5 splittings on the surface 0.29 eV (31%) too low and the 3 recombinations 0.28 eV (22%) too high. In rev-vdW-DF2, 29 differences between them of over 0.2 eV (0.87 on average) were 58% off, and 86% had the right sign. So rev-vdW-DF2 missed our pass mark (0.2 eV and 25%, with differences under 50% off and 85% right in sign). RPBE met it. Trends between faces are barely tested. No measured case had a halogen, a precursor or a large ligand, or was on Mo or a silicide.", "In all 26 whole reactions that were checked against tabulated enthalpies (of metal halides, carbonyls and RuO₄), all four methods put the way from the gaseous precursor to the film too far uphill, by a mean 1.6 to 1.9 eV a molecule (47% to 57% of the mean size). Their spread doesn't show this error, and how it's shared among the steps is unknown.", "A random 162 steps were searched again on PET-MAD alone, about three times as hard and from another seed. In rev-vdW-DF2 its top was over 0.1 eV lower (about 14% of a typical barrier) in 24, and that much higher in 11. Only 10 of the lower ones were converged saddles that lead to the products, and those were at most 0.5 eV lower.", "As a test of the program alone, VASP made r²SCAN+rVV10 single points on the same structures for 1099 steps of smaller fragments without spin. Its barriers differed from our DFT code's by a mean 0.004 eV (0.6% of their mean size), and by at most 0.03."], "outcome": "The top is a saddle that was converged on DFT's forces, with a negative curvature along its mode. DFT relaxations from its two sides gave the structures before and after it. Those could stop at 0.05 eV/Å, so either may be a shelf and no true minimum.", "top_above_the_reactants_eV": {"rev-vdW-DF2": 0.47, "r²SCAN+rVV10": 0.47, "optB88-vdW": 0.46, "RPBE": 0.39, "range": "0.08 eV, 18% of their mean size (0.01 eV without RPBE)"}, "reaction_energy_eV": {"rev-vdW-DF2": -0.34, "r²SCAN+rVV10": -0.27, "optB88-vdW": -0.34, "RPBE": -0.47, "range": "0.20 eV, 56% of their mean size (0.07 eV without RPBE)", "signs": "agree"}, "rates": {"about": "By transition-state theory, at kT/h over the highest in free energy of the top and the two sides, with no tunnelling, diffusion or count of equivalent paths. Where two fragments meet, a constant is per site, and is to be multiplied by both coverages. The adsorbate's atoms vibrate harmonically on a rigid slab, with imaginary modes and those under 50 cm⁻¹ raised to that, which understates the entropy of what is loosely bound.", "°C": [200, 300, 400], "forward": {"rev-vdW-DF2_zero_point_change_to_the_top_eV": -0.02, "rev-vdW-DF2_prefactor_over_the_top_at_300_°C_per_s": "5.9e+12", "log10_rate_constant_per_s": {"rev-vdW-DF2": [8.0, 8.8, 9.4], "r²SCAN+rVV10": [7.9, 8.8, 9.4], "optB88-vdW": [8.0, 8.9, 9.5], "RPBE": [8.7, 9.5, 10.0], "range": [0.8, 0.7, 0.6], "range_without_RPBE": [0.1, 0.1, 0.1]}}, "backward": {"rev-vdW-DF2_zero_point_change_to_the_top_eV": 0.0, "rev-vdW-DF2_prefactor_over_the_top_at_300_°C_per_s": "1.6e+12", "log10_rate_constant_per_s": {"rev-vdW-DF2": [3.7, 5.2, 6.2], "r²SCAN+rVV10": [4.3, 5.7, 6.7], "optB88-vdW": [3.7, 5.1, 6.2], "RPBE": [3.0, 4.6, 5.8], "range": [1.3, 1.1, 0.9], "range_without_RPBE": [0.6, 0.6, 0.5]}}}, "in_rev-vdW-DF2": {"apart": {"Ta(NH2)F2*": "Ta to 2 N and 4 Ta; F to 1 Ta; N to 1 Ta", "Ta(NH2)F*": "Ta to 2 N and 4 Ta; N to 1 Ta", "F*": "F to 1 Ta"}, "along_the_path": {"before": {"eV_against_the_top_on_the_structures_mesh": -0.46, "parting_Ta1–F3_Å": 2.08, "bonded": "Ta to 2 N and 4 Ta; F to 1 Ta; N to 1 Ta"}, "top": {"eV_against_the_top_on_the_structures_mesh": 0.0, "parting_Ta1–F3_Å": 3.0, "bonded": "Ta to 2 N and 4 Ta; F to 1 Ta; N to 1 Ta"}, "after": {"eV_against_the_top_on_the_structures_mesh": -0.82, "parting_Ta1–F3_Å": 5.26, "bonded": "Ta to 2 N and 4 Ta; F to 1 Ta; N to 1 Ta"}}, "at_the_top": {"bonds_to_the_slab_Å": {"Ta1–N(s)": [1.96, 2.1], "Ta1–Ta(s)": [2.82, 3.08, 3.1, 3.43], "F3–Ta(s)": [2.01], "N4–Ta(s)": [2.16]}, "own_bonds_Å": {"Ta1–F2": 1.9, "Ta1–N4": 2.15, "N4–H5": 1.03, "N4–H6": 1.02}, "bader_charge_e": -0.06, "bader_charges_e": {"Ta1": 1.88, "F2": -0.68, "F3": -0.74, "N4": -1.29, "H5": 0.39, "H6": 0.38}, "work_function_eV": {"clean": 4.28, "with_it": 4.39}, "d_band_centre_of_the_bonded_atoms_when_clean_eV": 0.95, "largest_move_of_a_slab_atom_Å": 0.17, "wavenumbers_cm-1": "96i 66 97 122 145 160 187 224 429 443 496 608 612 703 784 1476 3325 3444", "structure_Å": "Ta1 0.00 0.00 1.07; F2 -0.61 -0.02 2.87; F3 1.16 2.76 1.06; N4 2.08 0.20 1.60; H5 2.33 1.10 2.04; H6 2.46 -0.56 2.16; Ta(s) -1.55 0.27 -1.27; Ta(s) 0.42 -2.39 -0.85; Ta(s) 0.35 2.87 -0.78; N(s) 0.55 0.79 -0.80; Ta(s) 2.66 0.12 -0.48; N(s) -1.12 -1.33 0.15"}}, "run_times": ["a search for a fragment's poses with the learned potential PET-MAD (102 atoms): 488 s on 16 vCPUs (AMD EPYC).", "a search for a step's saddles with the learned potential PET-MAD (102 atoms): 655 s on 16 vCPUs (Intel Xeon).", "rev-vdW-DF2 search for a saddle and its ends in our DFT code, with the learned potential PET-MAD choosing the steps (102 atoms): 1,164 s on 16 vCPUs (AMD EPYC).", "rev-vdW-DF2 relaxation of a slab in our DFT code (96 atoms): 72 s on 16 vCPUs (AMD EPYC).", "rev-vdW-DF2 single point on a slab in our DFT code, with a search for lower electronic states, 3 runs (96 to 102 atoms): 51 to 1,028 s each on 16 vCPUs (Intel Xeon).", "r²SCAN+rVV10 single point on a slab in our DFT code, with a search for lower electronic states, 2 runs (96 to 102 atoms): 514 to 1,002 s each on 16 vCPUs (Intel Xeon).", "optB88-vdW single point on a slab in our DFT code, with a search for lower electronic states, 2 runs (96 to 102 atoms): 78 to 113 s each on 16 vCPUs (AMD EPYC).", "RPBE single point on a slab in our DFT code, with a search for lower electronic states, 2 runs (96 to 102 atoms): 74 to 153 s each on 16 vCPUs (AMD EPYC, Intel Xeon).", "searches for saddles and their ends with a learned potential, and not DFT (102 atoms): 29 s on one shared H100.", "rev-vdW-DF2 force constants of an adsorbate by finite differences in our DFT code (102 atoms): 1,407 s on 16 vCPUs (Intel Xeon)."]}